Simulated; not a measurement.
{"formula": "MgZrIrIn", "space_group": "F-43m", "property": "point defect", "of": {"defect": "Ga on In's site"}, "method": {"name": "HSE06 supercell at one k-point, with the atoms held where r²SCAN left them after a search in PBEsol, and corrected for its size", "program": "VASP 6.6.1, with our DFT code for the band gap and the permittivities, and pydefect 0.10.1 for the correction"}, "notes": ["An electron that might trap itself beside it wasn't sought. Only the nearest neighbours are listed, so longer bonds may be left out.", "The remaining notes are on the crystal's structure and ground state.", "In an intermetallic compound, boride, carbide or silicide of a transition metal, the gap in r²SCAN can be too wide as well as too narrow."], "structure": {"cell": {"a": 6.596}, "sites": [["Mg", "4a", 0, 0, 0], ["Zr", "4c", 0.25, 0.25, 0.25], ["Ir", "4b", 0.5, 0.5, 0.5], ["In", "4d", 0.75, 0.75, 0.75]], "relaxed_in": "r²SCAN", "starting_structure": "a calculated one from the Open Quantum Materials Database"}, "values": {"host_band_gap_eV": 1.1, "stable_charges": [0], "transition_levels": []}, "ground_state": {"method": "r²SCAN", "program": "our DFT code", "energy_above_hull_meV_per_atom": 28, "magnetic_order": "none"}, "notes_on_the_results": {"notes": ["Charges from +2 to −2 were calculated, in a supercell of 52 atoms whose images lie 10.4 Å apart. There, at one mean-value k-point, away from Γ, VASP relaxed 15 defect structures with PBEsol, and then, with r²SCAN, the best at each charge that the defect held. A relaxation stops, often at its first step in the second functional, once it is predicted to gain under 4 meV more in the first or 8 meV in the second, and that gain is counted. One that runs out of steps may have up to 50 meV left. The size correction (after Kumagai and Oba) uses a static permittivity of 36.", "VASP then ran HSE06 on one of the defect's structures and on the perfect cell, with the atoms held. Those are the states that were stable in r²SCAN or might become so, and the hybrid hasn't tested any other charge. The valence-band top is the perfect cell's highest level, moved by r²SCAN's step from its k-point to the true top, and the gap of 1.1 eV is HSE06's by our DFT code. These values leave out spin–orbit coupling, which narrows the ground state's gap by 0.02 eV.", "The defect is neutral at every Fermi level, with no level found in the gap. No positive state was found to be stable in the gap. No negative state was found to be stable in the gap.", "Counting from the valence-band top, the study from r²SCAN's energies, in the same gap, has no level in the gap.", "At a charge of 0, it has 4 Mg at 2.75 Å, 4 Ir at 2.76 Å and 6 Zr at 3.30 Å, where In had 4 Mg at 2.86 Å, 4 Ir at 2.86 Å and 6 Zr at 3.30 Å."], "on_the_method": {"known_error": "This sort of defect wasn't checked systematically, but donors' levels deeper than 0.1 eV were 0.3 eV from measured ones on average, and anion vacancies' 0.5 eV."}}, "run_times": {"this_property": ["Our DFT code, r²SCAN single point (4 atoms, 5×5×5 k-mesh): 4 s on 4 vCPUs (AMD EPYC).", "Our DFT code, HSE06 single point with band energies (4 atoms, 6×6×6 k-mesh, bands at 2 k-points): 23 s on 16 vCPUs (AMD EPYC).", "Our DFT code, r²SCAN single point with band energies (4 atoms, 7×7×7 k-mesh, bands at 4 k-points): 3 s on 4 vCPUs (AMD EPYC).", "Our DFT code, r²SCAN DFPT Γ-point phonons, permittivity and Born charges with their ground state (4 atoms, 6×6×6 k-mesh, further k-points of its own for the field's response): 15 s on 4 vCPUs (AMD EPYC).", "pydefect, finite-size charge corrections, 12 runs: 2 to 3 s each on 4 vCPUs (AMD EPYC), summing to 31 s.", "Its runs, timed or not, include those on the perfect crystal, and the semilocal search for the defect's structures."]}}